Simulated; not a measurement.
{"formula": "CaPdO3", "space_group": "Imma", "property": "spin–orbit splittings at the band edges", "method": {"name": "r²SCAN with spin–orbit coupling", "program": "dft", "known_error": "In our tests on 11 semiconductors with no atom heavier than tellurium, r²SCAN's split-off energies were typically 5% under the measured ones (in Carrier and Wei, arXiv:cond-mat/0403409), while its gaps are usually too narrow, and its spin splittings have had only one test against measurement (Sakano et al., arXiv:1205.3005)."}, "notes": ["The bands, and so the gap, were made self-consistent with spin–orbit coupling, with no atom moved.", "The crystal has an inversion, which with time reversal keeps every level twofold, so no band's spins are split.", "Coordinates of k are in the reciprocal axes of the conventional cell."], "caution": "The crystal's structure or ground state is in some doubt; see the notes after the results.", "values": {"r²SCAN_gap_without_the_coupling_eV": 0.24, "r²SCAN_gap_with_the_coupling_eV": 0.24, "valence_top_at": "zone-boundary point k = (0, 1, 0)", "conduction_bottom_at": "Γ", "valence_spin_splitting_meV": 0, "valence_spin_splitting_coefficient_α_eV_Å": 0, "conduction_spin_splitting_meV": 0, "conduction_spin_splitting_coefficient_α_eV_Å": 0}, "structure": {"cell": {"a": 5.409, "b": 7.713, "c": 5.548}, "sites": [["Ca", "4e", 0, 0.25, 0.4841], ["Pd", "4a", 0, 0, 0], ["O", "4e", 0, 0.25, 0.8912], ["O", "8g", 0.25, 0.0665, 0.25]], "relaxed_in": "r²SCAN", "starting_structure": "a calculated one from the Open Quantum Materials Database"}, "ground_state": {"method": "r²SCAN", "program": "dft", "energy_above_hull_meV_per_atom": 86, "magnetic_order": "none"}, "notes_on_the_results": {"notes": ["Without the coupling, neither edge is a threefold level that lies clear of the other bands, so no split-off energy is given.", "The remaining notes are on the crystal's structure and ground state.", "The crystal lies 86 meV per atom above another structure of this formula, one built by analogy with a form of CaRhO₃, in space group P2_1/m.", "In r²SCAN, a gap as narrow as this crystal's is often half the real one, or less."]}, "run_times": {"this_property": ["r²SCAN+SOC single point with band energies (10 atoms, 5×5×5 k-mesh, with a search for the band edges over many further k-points): 9 s on 16 vCPUs (Intel Xeon)."]}}